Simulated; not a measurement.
{"formula": "Cu3Fe2(SeO3)6", "space_group": "P2_1/c", "property": "magnetic ground state among collinear orders", "method": {"name": "r²SCAN+U (U = 3 eV on Cu and 2.5 eV on Fe)", "program": "dft", "known_error": "On oxides and halides with a U in our tests, it told rightly whether a magnet has a net moment or is an antiferromagnet in 158 of 184, missed measured ordered moments by 0.3 μB on average, and gave an order to 10 of 11 that really have none. Its competing phases and elements may have used any of our builds. Put on one zero, their energies agreed within 0.13 meV per atom in nine of ten, but about one magnetic run in fifty ended in another state."}, "notes": ["The moments are spins alone, and a site's is that within a sphere whose radius is about 0.4 of its atom's shortest bond.", "A label such as Cu1 counts that element's sites, in the structure's order.", "In our tests on ten oxides and oxychlorides of divalent Cu, the gap in r²SCAN with a U missed measured ones by 0.4 eV on average, and was from 1.0 too narrow to 0.4 too wide.", "Where Cu is beyond divalent, the gap and the moments can be false: r²SCAN with a U gave both to LaCuO₃, whose films are paramagnetic metals (Wang et al., arXiv:2504.07369, 2025)."], "caution": "Some of these results are doubtful; see the notes after them.", "values": {"magnetic_order": "antiferromagnetic", "kind_of_order_is_decided_in_this_method": true, "net_moment_μB_per_formula_unit": 0.0, "site_moments_μB": {"Cu1": [0.72, -0.72], "Cu2": [0.7, -0.7], "Fe": [3.98, -3.98], "O2": [0.11, -0.11], "O3": [0.04, -0.04], "O4": [0.04, -0.04], "O5": [0.05, -0.05], "O7": [0.08, -0.08], "O8": [0.1, -0.1], "O9": [0.11, -0.11]}, "list_of_orders": [{"order": "the ground state's order (spins opposed in none of the Cu1–Cu2 pairs at 3.22 Å, all of the Cu2–Fe pairs at 3.25 Å and none of the Fe–Fe pairs at 5.01 Å)", "energy_meV_per_magnetic_atom": -22}, {"order": "spins opposed in none of the Cu1–Cu2 pairs at 3.22 Å, all of the Cu2–Fe pairs at 3.25 Å and all of the Fe–Fe pairs at 5.01 Å", "energy_meV_per_magnetic_atom": -21}, {"order": "spins opposed in half of the Cu1–Cu2 pairs at 3.22 Å, all of the Cu2–Fe pairs at 3.25 Å and none of the Fe–Fe pairs at 5.01 Å", "energy_meV_per_magnetic_atom": -16.3}, {"order": "spins opposed in all of the Cu1–Cu2 pairs at 3.22 Å, all of the Cu2–Fe pairs at 3.25 Å and none of the Fe–Fe pairs at 5.01 Å", "energy_meV_per_magnetic_atom": -14.0}, {"order": "Cu opposed to Fe (spins opposed in none of the Cu1–Cu2 pairs at 3.22 Å, all of the Cu2–Fe pairs at 3.25 Å and none of the Fe–Fe pairs at 5.01 Å)", "energy_meV_per_magnetic_atom": -9.2}, {"order": "parallel spins", "energy_meV_per_magnetic_atom": 0}]}, "structure": {"cell": {"a": 12.476, "b": 8.238, "c": 7.652, "beta": 96.08}, "sites": [["Cu", "2a", 0, 0, 0], ["Cu", "4e", 0.1193, 0.1244, 0.367], ["Fe", "4e", 0.3244, 0.5064, 0.1318], ["Se", "4e", 0.1045, 0.6878, 0.1853], ["Se", "4e", 0.2832, 0.0978, 0.0525], ["Se", "4e", 0.4561, 0.6992, 0.8589], ["O", "4e", -0.0019, 0.7328, 0.5434], ["O", "4e", 0.0173, 0.5368, 0.2451], ["O", "4e", 0.1759, 0.0347, 0.1531], ["O", "4e", 0.1724, 0.5935, 0.0352], ["O", "4e", 0.2475, 0.0138, 0.8534], ["O", "4e", 0.2479, 0.1995, 0.5077], ["O", "4e", 0.3688, 0.734, 0.1875], ["O", "4e", 0.3885, 0.5283, 0.9092], ["O", "4e", 0.4454, 0.1143, 0.7534]], "relaxed_in": "r²SCAN+U (U = 3 eV on Cu and 2.5 eV on Fe)", "starting_structure": "a measured one from the Crystallography Open Database"}, "ground_state": {"method": "r²SCAN+U", "program": "dft", "energy_above_hull_meV_per_atom": 0}, "notes_on_the_results": {"notes": ["By their coarse meshes of k-points, the list's energies can be several meV off.", "Spins are parallel out to 3.20 Å, and opposed in all of the Cu2–Fe pairs at 3.27 Å and in all of the Cu1–Cu2 pairs at 3.63 Å.", "This is the lowest state found from 33 collinear starts. The list's distances and energies, per Cu or Fe atom, are from rougher runs with fewer k-points, on the structure relaxed from parallel spins. With the two compared states relaxed and with the full k-points, this state lies 23 meV per Cu or Fe atom below parallel spins. The list leaves out further states, from −15.5 up.", "The electrons with a U may settle in several states, and this is the lowest that a search found in this cell."]}}